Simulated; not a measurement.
{"formula": "MgMo3S4", "space_group": "P-1", "property": "point defect", "of": {"defect": "interstitial H"}, "method": {"name": "HSE06 supercell at one k-point, with the atoms held where r²SCAN left them after a search in PBEsol, and corrected for its size", "program": "VASP 6.6.1, with our DFT code for the band gap and the permittivities, and pydefect 0.10.1 for the correction", "known_error": "Hydrogen's levels were 0.09 eV from measured ones on average in eight semiconductors."}, "notes": ["Charges from +1 to −1 were calculated, in a supercell of 48 atoms whose images lie 9.5 Å apart. There, at one mean-value k-point, away from Γ, VASP relaxed 13 defect structures with PBEsol, and then, with r²SCAN, the best at each charge that the defect held. A relaxation stops, often at its first step in the second functional, once it is predicted to gain under 4 meV more in the first or 8 meV in the second, and that gain is counted. One that runs out of steps may have up to 50 meV left. The size correction (after Kumagai and Oba) uses a static permittivity of 15 to 26 by axis.", "Only its likeliest places were calculated, so a lower one may have been missed. Only the nearest neighbours are listed, so longer bonds may be left out.", "The remaining notes are on the crystal's structure and ground state.", "The gap in r²SCAN is typically 20 to 30% too narrow, by our tests."], "caution": "The crystal's structure or ground state is in some doubt; see the notes after the results.", "structure": {"cell": {"a": 6.691, "b": 6.627, "c": 6.571, "alpha": 98.09, "beta": 90.94, "gamma": 100.07}, "sites": [["Mg", "2i", 0.1026, 0.291, -0.0169], ["Mo", "2i", 0.2359, 0.0313, 0.4164], ["Mo", "2i", 0.3962, 0.7282, 0.5411], ["Mo", "2i", 0.4562, 0.0957, 0.7694], ["S", "2i", 0.1128, 0.8767, 0.7312], ["S", "2i", 0.2101, 0.673, 0.2027], ["S", "2i", 0.2894, 0.3616, 0.636], ["S", "2i", 0.402, 0.2061, 0.1441]], "relaxed_in": "r²SCAN", "starting_structure": "a calculated one from the Materials Project"}, "values": {"host_band_gap_eV": 1.89, "stable_charges": [1, -1], "transition_levels": [{"charges": "+1/-1", "above_valence_band_eV": 1.59, "below_conduction_band_eV": 0.3}]}, "ground_state": {"method": "r²SCAN", "program": "our DFT code", "energy_above_hull_meV_per_atom": 0, "magnetic_order": "none"}, "notes_on_the_results": {"notes": ["VASP then ran HSE06 on three of the defect's structures and on the perfect cell, with the atoms held. Those are the states that were stable in r²SCAN or might become so, and the hybrid hasn't tested any other charge. The valence-band top is the perfect cell's highest level, moved by r²SCAN's step from its k-point to the true top, and the gap of 1.9 eV is HSE06's by our DFT code.", "As the Fermi level rises through the gap, the defect's charge goes from +1 to −1. (+1/−1) lies 1.59 eV above the valence-band top and 0.30 eV below the conduction-band bottom. It takes more than one electron at once (negative U), and there the charge 0 lies 0.18 eV higher.", "Counting from the valence-band top, the study from r²SCAN's energies, in the same gap, has (+1/−1) at 1.56 eV.", "At a charge of +1, it has 6 Mo at 1.88 to 1.93 Å. At a charge of −1, it has 1 Mo at 1.70 Å.", "The remaining notes are on the crystal's structure and ground state.", "The crystal's relaxation moved far from the starting structure."]}, "run_times": {"this_property": ["Our DFT code, r²SCAN single point (16 atoms, 36 k-points): 9 s on 4 vCPUs (AMD EPYC).", "Our DFT code, HSE06 single point with band energies (16 atoms, 60 k-points, bands at 10 k-points): 6.1 min on 16 vCPUs (Intel Xeon).", "Our DFT code, r²SCAN single point with band energies (16 atoms, 80 k-points, bands at 4 k-points): 5 s on 16 vCPUs (AMD EPYC).", "Our DFT code, r²SCAN DFPT Γ-point phonons, permittivity and Born charges with their ground state (16 atoms, 90 k-points, further k-points of its own for the field's response): 74 s on 16 vCPUs (AMD EPYC).", "pydefect, finite-size charge corrections, 15 runs: 2 to 3 s each on 4 vCPUs, summing to 37 s.", "Its runs, timed or not, include those on the perfect crystal, and the semilocal search for the defect's structures."]}}